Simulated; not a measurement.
{"formula": "C6H7BrClN", "space_group": "P-1", "property": "effective masses", "method": {"name": "r²SCAN+rVV10 without spin–orbit coupling or phonons, as the bare bands' conductivity masses, averaged over each edge's carriers at 300 K", "program": "The DFT code and BoltzTraP2 26.3.1", "known_error": "We have no test on crystals of molecules or on bands as narrow as its electrons', whose masses depend strongly on the functional, and whose real carriers often hop as small polarons."}, "notes": ["A carrier's mass is the harmonic mean over directions.", "The distance to the next band is the least at one k-point, among the states within 0.1 eV of the edge.", "Coordinates of k are in the reciprocal axes of the conventional cell.", "The remaining notes are on the crystal's structure and ground state.", "In a crystal of molecules, the gap in r²SCAN+rVV10 was typically 35 to 45% narrower than by G₀W₀ in our tests."], "caution": "Some of these results are doubtful; see the notes after them.", "structure": {"cell": {"a": 4.353, "b": 6.266, "c": 13.672, "alpha": 91.09, "beta": 94.19, "gamma": 102.94}, "sites": [["C", "2i", 0.0115, 0.2701, 0.2999], ["C", "2i", 0.0199, 0.5688, 0.7656], ["C", "2i", 0.0837, 0.4182, 0.1413], ["C", "2i", 0.1477, 0.0982, 0.2756], ["C", "2i", 0.2147, 0.2442, 0.116], ["C", "2i", 0.2512, 0.0849, 0.1824], ["H", "2i", 0.0577, 0.5404, 0.0884], ["H", "2i", 0.0775, 0.296, 0.453], ["H", "2i", 0.1268, 0.4359, 0.7445], ["H", "2i", 0.1705, 0.974, 0.3282], ["H", "2i", 0.2196, 0.5958, 0.5951], ["H", "2i", 0.2576, 0.8701, 0.5897], ["H", "2i", 0.3581, 0.952, 0.162], ["N", "2i", 0.1051, 0.7224, 0.6032], ["Br", "2i", 0.415, 0.2603, 0.5819], ["Cl", "2i", 0.3296, 0.2235, -0.0018]], "relaxed_in": "r²SCAN+rVV10", "starting_structure": "a measured one from the Crystallography Open Database"}, "values": {"electron_mass_mₑ": 4.4, "electron_masses_by_direction_mₑ": {"at 5° from a": 2.7, "at 9° from the normal to the ac plane": 4.5, "at 12° from the normal to the ab plane": 12}, "electron_density_of_states_mass_mₑ": 4.8, "effective_density_of_conduction_states_at_300_K_per_cm3": 2.7e+20, "conduction_bottom_at": "near k = (0.03, 0.45, 0.28)", "distance_to_the_next_conduction_band_eV": 0.0, "hole_mass_mₑ": 3.0, "hole_masses_by_direction_mₑ": {"at 24° from [111]": 1.6, "at 34° from [10−1]": 3.6, "at 23° from b": 9.3}, "hole_density_of_states_mass_mₑ": 3.8, "effective_density_of_valence_states_at_300_K_per_cm3": 1.8e+20, "valence_top_at": "zone-boundary point k = (0.5, 0, −0.5)", "distance_to_the_next_valence_band_eV": 0.07}, "ground_state": {"method": "r²SCAN+rVV10", "program": "dft", "energy_above_hull_meV_per_atom": 166, "magnetic_order": "none"}, "notes_on_the_results": {"notes": ["HSE06 puts the conduction bottom at zone-boundary point k = (0, 0.5, 0), so the electrons' masses may differ from these.", "The remaining notes are on the crystal's structure and ground state.", "Its volume ends 8% smaller than in the measured structure from which it began. The calculation leaves out thermal and zero-point expansion."]}, "run_times": {"this_property": ["r²SCAN+rVV10 single point with band energies, 6 runs (32 atoms, 30 k-points): from 8 s (bands at 1 k-point) to 22 s (bands at 320 k-points) on 16 vCPUs, summing to 92 s.", "BoltzTraP2, band interpolation and Boltzmann transport (32 atoms, 8 bands, 610 irreducible k-points): 9 s on 4 vCPUs (AMD EPYC).", "Together these used 25 vCPU-minutes."]}}